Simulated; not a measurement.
{"material": "amorphous SiO₂/largely crystalline HfO₂ with an oxide layer of 75% Ba and 25% Ca", "family": "dipole layers between amorphous silica and largely crystalline hafnia", "design": {"dopant": "Ca", "codopant": "Ba", "share": 75}, "added_cations_1e14_per_cm2": {"Ba": 5.44, "Ca": 1.81}, "method": "Learned potentials made this structure. NEP89 quenched the two films, and PET-MAD relaxed them, and then, with every mass set to 25 u, melted the middle of the stack at 5000 K, held it at 3200 K for 4.5 ps, cooled it to 1400 K in 9 ps and then to 100 K, and relaxed it. r²SCAN at 500 eV (PAW, Γ point, dipole correction) then relaxed it for up to 12 steps, towards 0.12 eV/Å. Atoms tagged 0 stayed where the potentials put them, and those tagged 2 moved as one body. The undoped stacks' and crystalline oxides' values were calculated beforehand in the DFT code, with the same PAW files. A threshold shift is the vacuum step of a blank, which is the same stack with a layer of HfO₂, less this stack's.", "check_against_measurements": "This method missed its check: for six elements, differences between mean shifts were 0.32 V off, where 0.25 was allowed and predicting no change gives 0.44. That supports a large change's direction, and not its size. The other quantities are unchecked. No measured shift was compared for Ba. No measured shift was compared for Ca.", "limits": "There is no silicon channel, gate metal or fixed charge, and the layer was put at the interface by hand. The potentials have no explicit long-range electrostatics. PET-MAD's energies favour large dipoles more than r²SCAN's do, so it probably exaggerates differences between layers. The slab's free faces can set its gap. The melt's height is fixed by an assumed volume for each oxide, which the added thickness mostly repeats.", "note": "This is one small glass. Its step scatters from glass to glass by 0.6 to 1.2 V, depending on the layer, so only the mean of many is a prediction. A state's shares are as the DFT code divides it among the atoms, and another division would give other shares.", "zero_of_the_shifts": "The blank only adds HfO₂ to HfO₂, which should shift nothing, yet its vacuum step lies 0.26 ± 0.05 V from that of the stack with no layer, for an unknown cause. So the zero of these shifts is unsure by about that much, and those from the blank were mostly more negative than the measured ones.", "threshold_shift_of_all_cells_V": {"mean": -1.33, "standard_error": 0.085, "cells": 128, "mean_from_the_stack_with_no_layer": -1.065}, "r2SCAN": {"vacuum_step_hafnia_less_silica_eV": 1.913, "slab_gap_eV": 2.448, "highest_filled_state_shares": {"O": 0.94, "Si": 0.0, "Hf": 0.06, "Ba": 0.0, "Ca": 0.0}, "lowest_empty_state_shares": {"O": 0.68, "Si": 0.26, "Hf": 0.0, "Ba": 0.05, "Ca": 0.0}, "threshold_shift_V": -2.367, "largest_force_left_eV_per_angstrom": 0.085, "dopants": {"Ba": {"effective_coordination_number": 5.63, "oxygen_bond_angstrom": 2.708, "share_of_its_oxygens_on_Si": 0.54, "share_of_its_oxygens_on_Hf": 0.58}, "Ca": {"effective_coordination_number": 4.81, "oxygen_bond_angstrom": 2.316, "share_of_its_oxygens_on_Si": 0.33, "share_of_its_oxygens_on_Hf": 0.67}}, "Si_O_Si_bridges": 43, "oxygens_on_one_Si": 10, "O_O_bonds": 0}, "structure_from_the_learned_potentials": {"cell_angstrom": [10.5, 10.5, 30.0], "elements": "O O Si Si Si O O O Si O O Si O O Si O Si O Si Si O O O O O Si O Si O O O O Si O Si Si O O Si O O O O Si O O O O O O Si O O Si O O O O O O Si O Si O Si Si O O O Si Si O O O O O O O Hf O O Hf O Hf O Hf Hf O Hf O Hf Hf O O Hf O O O Hf O O O O O O Hf O O Hf O O Hf O O Hf O Hf O Hf O Hf Hf Hf O Hf O Hf O O O Hf O O O O O O O O O Hf O O Hf O O Ba Ba Ca O Ba O O O Ba O O Ba Ba Ca", "tags": "1110001110011001101110100001111000000010001001111010111100111110101110002211112111212211122112112221222112211121111121111221221112121211221111121111111111111111", "positions_angstrom": [[4.866, 9.763, 11.148], [9.484, 0.666, 10.979], [0.808, 6.39, 11.446], [5.177, 0.056, 7.145], [10.236, 8.836, 7.531], [8.065, 0.122, 8.844], [7.8, 1.48, 17.339], [1.788, 10.201, 10.694], [7.032, 2.803, 11.223], [1.141, 4.42, 7.925], [4.697, 5.555, 5.965], [0.726, 3.853, 13.43], [8.545, 2.982, 10.546], [2.021, 5.082, 5.56], [1.091, 3.98, 6.358], [0.316, 9.792, 12.936], [4.526, 9.49, 12.723], [6.965, 6.523, 7.108], [9.047, 9.989, 9.947], [4.915, 4.893, 9.795], [1.136, 6.133, 9.868], [5.476, 10.496, 8.708], [8.036, 6.758, 9.514], [4.266, 1.364, 6.746], [8.49, 2.088, 7.116], [3.159, 6.142, 6.09], [2.283, 10.496, 5.775], [5.089, 0.531, 10.178], [1.167, 5.115, 12.407], [0.932, 2.206, 10.3], [5.047, 6.267, 10.673], [9.384, 10.019, 6.735], [2.674, 8.983, 6.288], [4.204, 9.258, 6.866], [2.622, 1.268, 6.758], [8.585, 3.684, 6.772], [8.774, 4.814, 7.952], [2.877, 6.382, 7.678], [2.104, 1.09, 9.926], [6.706, 0.15, 6.539], [2.934, 7.616, 5.406], [1.292, 8.655, 7.12], [10.227, 2.859, 12.52], [8.154, 0.487, 7.266], [1.854, 2.555, 6.18], [8.335, 8.907, 10.945], [3.296, 4.668, 9.603], [5.287, 10.485, 13.708], [5.817, 3.829, 10.693], [9.471, 7.399, 7.338], [5.788, 3.693, 18.262], [7.084, 4.106, 6.181], [7.17, 6.852, 12.068], [9.95, 2.244, 11.052], [6.349, 1.368, 10.752], [4.912, 7.905, 12.911], [10.009, 3.853, 5.925], [5.543, 4.683, 8.328], [2.917, 9.688, 13.002], [9.717, 6.694, 11.574], [8.318, 7.256, 11.011], [5.183, 5.374, 13.246], [1.568, 9.338, 12.095], [2.164, 1.002, 8.318], [5.556, 6.538, 12.222], [2.068, 5.464, 8.741], [1.967, 2.911, 13.878], [3.69, 1.458, 10.342], [7.06, 2.767, 12.815], [8.352, 6.4, 7.971], [6.032, 5.204, 6.855], [10.206, 9.215, 9.112], [9.408, 3.328, 22.949], [1.903, 10.189, 22.33], [9.923, 1.952, 20.813], [8.58, 9.14, 18.352], [1.64, 7.726, 11.828], [10.03, 3.666, 18.689], [3.345, 8.589, 22.779], [7.402, 6.712, 19.197], [7.72, 4.376, 20.906], [7.434, 7.777, 17.424], [9.987, 8.672, 24.593], [5.956, 3.719, 21.797], [1.933, 1.594, 24.255], [3.114, 1.552, 22.592], [8.972, 10.496, 16.695], [5.073, 5.705, 21.783], [8.621, 2.129, 19.075], [4.162, 3.371, 22.745], [8.72, 1.41, 22.744], [9.416, 9.884, 20.155], [10.234, 6.638, 19.033], [6.844, 4.745, 23.489], [6.035, 10.45, 21.654], [5.177, 2.233, 17.837], [9.799, 7.022, 22.708], [7.246, 7.735, 24.52], [5.97, 6.609, 23.568], [2.353, 3.348, 18.74], [9.914, 10.164, 22.454], [1.538, 3.544, 22.455], [2.014, 8.64, 24.409], [6.847, 2.108, 22.504], [5.136, 4.822, 17.325], [0.66, 6.915, 24.169], [1.757, 6.804, 22.47], [2.272, 1.877, 20.759], [6.125, 7.329, 20.623], [2.36, 5.164, 20.585], [1.926, 5.02, 24.478], [3.759, 1.907, 19.378], [2.794, 8.843, 17.081], [9.353, 1.16, 15.071], [1.505, 10.247, 17.798], [7.736, 0.811, 20.336], [8.753, 5.232, 22.71], [2.54, 5.266, 16.784], [0.9, 3.408, 20.448], [7.404, 3.794, 18.384], [1.214, 7.072, 20.398], [3.057, 5.165, 22.769], [0.545, 3.377, 24.149], [4.724, 6.641, 19.324], [8.416, 8.532, 23.115], [9.929, 1.412, 24.437], [3.863, 8.444, 18.86], [10.162, 5.076, 21.002], [8.373, 6.219, 16.692], [7.413, 10.325, 23.113], [3.366, 5.22, 18.676], [9.95, 5.203, 24.49], [3.034, 8.21, 20.799], [5.43, 8.38, 22.331], [7.449, 6.779, 22.131], [5.527, 9.194, 19.944], [3.975, 6.756, 23.83], [4.341, 0.013, 23.017], [5.45, 8.174, 17.275], [8.006, 8.815, 21.03], [8.84, 5.28, 19.362], [4.882, 1.517, 20.957], [0.691, 9.059, 19.673], [0.721, 10.262, 24.043], [2.019, 1.224, 16.607], [7.662, 9.235, 15.839], [0.48, 6.933, 16.631], [4.334, 6.552, 15.538], [1.002, 0.625, 14.62], [4.991, 3.85, 19.72], [5.146, 0.093, 16.407], [3.364, 0.052, 18.824], [0.282, 9.571, 16.331], [10.086, 0.743, 18.443], [8.028, 10.354, 13.324], [2.305, 6.964, 18.712], [10.5, 4.372, 14.77], [8.123, 3.632, 15.394], [4.287, 2.944, 12.846], [1.427, 3.372, 16.609]]}, "structure_after_r2SCAN": {"cell_angstrom": [10.5, 10.5, 30.0], "elements": "O O Si Si Si O O O Si O O Si O O Si O Si O Si Si O O O O O Si O Si O O O O Si O Si Si O O Si O O O O Si O O O O O O Si O O Si O O O O O O Si O Si O Si Si O O O Si Si O O O O O O O Hf O O Hf O Hf O Hf Hf O Hf O Hf Hf O O Hf O O O Hf O O O O O O Hf O O Hf O O Hf O O Hf O Hf O Hf O Hf Hf Hf O Hf O Hf O O O Hf O O O O O O O O O Hf O O Hf O O Ba Ba Ca O Ba O O O Ba O O Ba Ba Ca", "tags": "1110001110011001101110100001111000000010001001111010111100111110101110002211112111212211122112112221222112211121111121111221221112121211221111121111111111111111", "positions_angstrom": [[4.817, 9.79, 11.072], [9.505, 0.731, 10.92], [0.826, 6.45, 11.375], [5.177, 0.056, 7.145], [10.236, 8.836, 7.531], [8.065, 0.122, 8.844], [7.868, 1.554, 17.151], [1.79, 10.264, 10.66], [7.02, 2.826, 11.164], [1.141, 4.42, 7.925], [4.697, 5.555, 5.965], [0.77, 3.902, 13.275], [8.498, 3.001, 10.415], [2.021, 5.082, 5.56], [1.091, 3.98, 6.358], [0.301, 9.79, 12.854], [4.523, 9.547, 12.655], [6.965, 6.523, 7.108], [9.066, 10.018, 9.946], [4.897, 4.897, 9.797], [1.108, 6.196, 9.787], [5.476, 10.496, 8.708], [8.05, 6.781, 9.5], [4.266, 1.364, 6.746], [8.49, 2.088, 7.116], [3.159, 6.142, 6.09], [2.283, 10.496, 5.775], [5.065, 0.58, 10.158], [1.236, 5.181, 12.287], [0.912, 2.264, 10.21], [5.05, 6.3, 10.613], [9.384, 10.019, 6.735], [2.674, 8.983, 6.288], [4.204, 9.258, 6.866], [2.622, 1.268, 6.758], [8.585, 3.684, 6.772], [8.774, 4.814, 7.952], [2.877, 6.382, 7.678], [2.107, 1.159, 9.921], [6.706, 0.15, 6.539], [2.934, 7.616, 5.406], [1.292, 8.655, 7.12], [10.171, 3.034, 12.362], [8.154, 0.487, 7.266], [1.854, 2.555, 6.18], [8.344, 8.944, 10.929], [3.278, 4.679, 9.59], [5.292, 10.582, 13.582], [5.773, 3.833, 10.694], [9.471, 7.399, 7.338], [5.9, 3.846, 17.971], [7.084, 4.106, 6.181], [7.175, 6.88, 12.017], [9.924, 2.323, 10.951], [6.347, 1.39, 10.705], [4.925, 7.965, 12.819], [10.009, 3.853, 5.925], [5.543, 4.683, 8.328], [2.917, 9.709, 12.949], [9.738, 6.741, 11.542], [8.335, 7.299, 10.995], [5.209, 5.433, 13.189], [1.574, 9.374, 12.039], [2.164, 1.002, 8.318], [5.562, 6.588, 12.162], [2.068, 5.464, 8.741], [1.976, 2.884, 13.577], [3.693, 1.53, 10.3], [7.12, 2.785, 12.746], [8.352, 6.4, 7.971], [6.032, 5.204, 6.855], [10.206, 9.215, 9.112], [9.557, 3.45, 22.681], [2.051, 10.31, 22.062], [10.063, 2.118, 20.545], [8.731, 9.229, 18.086], [1.676, 7.773, 11.733], [10.149, 3.795, 18.392], [3.494, 8.711, 22.511], [7.539, 6.824, 18.906], [7.871, 4.462, 20.622], [7.57, 7.879, 17.147], [10.136, 8.794, 24.326], [6.108, 3.845, 21.556], [2.082, 1.715, 23.987], [3.263, 1.674, 22.324], [9.098, 10.623, 16.504], [5.223, 5.828, 21.511], [8.736, 2.261, 18.85], [4.311, 3.492, 22.477], [8.868, 1.531, 22.477], [9.553, 9.988, 19.9], [10.366, 6.76, 18.757], [6.992, 4.866, 23.222], [6.174, 10.576, 21.408], [5.253, 2.413, 17.511], [9.948, 7.144, 22.44], [7.394, 7.857, 24.252], [6.119, 6.73, 23.301], [2.468, 3.476, 18.524], [10.062, 10.285, 22.186], [1.686, 3.666, 22.188], [2.163, 8.762, 24.141], [6.988, 2.219, 22.233], [5.27, 4.984, 17.032], [0.808, 7.037, 23.901], [1.905, 6.926, 22.202], [2.406, 1.986, 20.494], [6.271, 7.445, 20.358], [2.498, 5.305, 20.318], [2.074, 5.141, 24.21], [3.888, 2.047, 19.128], [2.93, 8.971, 16.824], [9.478, 1.311, 14.893], [1.64, 10.368, 17.578], [7.904, 0.917, 20.106], [8.901, 5.354, 22.442], [2.61, 5.322, 16.547], [1.042, 3.531, 20.211], [7.52, 3.922, 18.088], [1.355, 7.178, 20.138], [3.205, 5.287, 22.502], [0.694, 3.499, 23.882], [4.852, 6.767, 19.062], [8.564, 8.653, 22.847], [10.078, 1.534, 24.169], [3.988, 8.57, 18.639], [10.307, 5.22, 20.732], [8.487, 6.35, 16.343], [7.561, 10.447, 22.845], [3.483, 5.343, 18.429], [10.098, 5.324, 24.222], [3.156, 8.336, 20.532], [5.578, 8.502, 22.064], [7.597, 6.892, 21.855], [5.668, 9.315, 19.679], [4.124, 6.877, 23.562], [4.489, 0.134, 22.749], [5.595, 8.285, 17.03], [8.147, 8.922, 20.752], [8.978, 5.402, 19.11], [5.021, 1.636, 20.677], [0.841, 9.188, 19.372], [0.87, 10.384, 23.775], [2.121, 1.381, 16.395], [7.775, 9.392, 15.602], [0.605, 7.083, 16.366], [4.306, 6.779, 15.394], [1.108, 0.727, 14.465], [5.126, 3.978, 19.436], [5.329, 0.198, 16.28], [3.527, 0.192, 18.544], [0.414, 9.705, 16.113], [10.21, 0.884, 18.209], [8.071, 10.503, 13.257], [2.438, 7.081, 18.429], [10.616, 4.439, 14.632], [8.219, 3.834, 15.29], [4.423, 2.988, 13.113], [1.357, 3.476, 16.552]]}, "run_times": ["melt and quench of 2 cells with the learned potential PET-MAD, 64 runs (160 atoms): 2,040 to 4,809 s each on 4 vCPUs (AMD EPYC, Intel Xeon).", "r²SCAN relaxation, 128 runs (160 atoms): 93 to 1,182 s each on 16 vCPUs (AMD EPYC, Intel Xeon).", "HSE06 single point, 4 runs (160 atoms): 399 to 710 s each on 16 vCPUs (AMD EPYC, Intel Xeon)."]}